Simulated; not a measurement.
{"material": "amorphous Ge₅₀Se₅₀", "family": "infrared chalcogenide glasses", "design": {"base": "Ge", "second": "Se", "second_percent": 50, "third": null, "third_percent": 0, "fourth": null, "fourth_percent": 0}, "nominal_atomic_percent": {"Ge": 50.0, "Se": 50.0}, "method": "One cell of this glass, which learned potentials quenched from the melt and DFT then relaxed. One cell's values scatter about the glass's. The melts were cooled under a load, which was chosen to bring six trial glasses near their measured densities. So fast a quench leaves more disorder than a real glass has, and the composition may really crystallise or unmix. VASP then calculated the cells in r²SCAN+rVV10 at one k-point, without spin. A cell counts as relaxed if no force is over 0.15 eV/Å. A learned potential proposes how the ions follow a strain or a field, and directions in which it slides are pinned. That can leave one cell's modulus a fifth too high. The moduli are Voigt's averages, an upper bound. Neighbours are counted within 0.4 Å of the sum of their covalent radii but not across four-membered rings, and their means are over the atoms. The mean bond length averages each kind of bond's median. The formation energy is from the elements' crystals and molecules, whose runs had their own cutoff and k-meshes, with no correction. The electrons' responses are plain r²SCAN's. The spectrum is of independent electrons on a finer mesh, with the empty bands raised by HSE06's shift. Tauc's line is fitted where α is 100,000 to 400,000 per cm. The index is at 1550 nm, from that spectrum alone. The index leaves out the defects' absorption, below the Tauc gap or under 0.25 eV in r²SCAN. A nearly gapless cell's index can be a fifth from the others'.", "check_against_measurements": {"summary": "Against measurements on chalcogenide films and glasses, this method's mean error, and its root-mean-square error in a change, were: density 3% low and 4% (32 cases, and 1 with no value); Young's modulus 14% low and 20% (32 cases); index 7% high and 11% (18 cases); dielectric constant κ 4% high and 24% (8 cases, and 2 with no value); Tauc gap 22% low and 29% (27 cases). Over amorphous materials of all sorts, they were 1% high and 2% for 50 bond lengths, and 1% high and 13% for 53 coordination numbers. Between like materials the Tauc gap did no better than predicting no change. There were too few cases to judge dielectric constant κ. No formation energy or thermal conductivity was compared.", "properties": {"density": {"bar": "met", "least_change_taken_as_resolved": "10%"}, "Young's modulus": {"bar": "missed, with an error in a change of 20%, against a bar of 13% and 44% for predicting no change", "least_change_taken_as_resolved": "22%"}, "refractive index": {"bar": "missed, with an error in a change of 11%, against a bar of 3.5% and 22% for predicting no change", "least_change_taken_as_resolved": "13%"}, "mean bond length": {"bar": "missed, with an error in a change of 2.7% among films, against a bar of 2% and 22% for predicting no change", "least_change_taken_as_resolved": "4%"}, "mean coordination number": {"bar": "missed, with an error in a change of 13% (15% among films), against a bar of 10% and 69% for predicting no change", "least_change_taken_as_resolved": "17%"}}, "failed": {"Tauc gap, between like materials": "an error in a change of 29%, against a bar of 9% and 24% for predicting no change"}}, "atoms_in_the_cell": {"Ge": 50, "Se": 50}, "density_g_per_cm3": 4.782, "youngs_modulus_gpa": 35.489, "mean_coordination": 2.96, "mean_bond_length_angstrom": 2.464, "formation_energy_ev_per_atom": -0.12, "static_dielectric_constant": 18.406, "refractive_index": 3.618, "tauc_gap_ev": 0.816, "bulk_modulus_gpa": 26.006, "shear_modulus_gpa": 13.944, "electronic_dielectric_constant": 10.905, "hse06_gap_between_levels_at_gamma_ev": 0.774, "failures": [], "structure_from_the_learned_potential": {"cubic_cell_side_angstrom": 13.823, "positions_angstrom": {"Ge": [[12.688, 3.23, 12.186], [4.424, 2.598, 8.964], [0.884, 13.804, 8.729], [6.871, 11.845, 12.557], [2.753, 6.262, 4.917], [11.634, 12.353, 6.452], [11.138, 7.258, 11.575], [2.78, 11.134, 12.74], [8.1, 9.027, 10.505], [11.866, 2.852, 5.115], [7.295, 4.801, 7.493], [9.605, 3.309, 9.629], [5.742, 1.174, 10.44], [11.489, 10.008, 5.484], [0.849, 0.407, 4.391], [11.39, 11.663, 10.092], [3.936, 4.769, 3.302], [5.137, 11.914, 9.038], [5.96, 12.881, 2.129], [3.298, 13.154, 7.81], [4.827, 7.444, 5.558], [12.433, 7.967, 1.395], [4.897, 10.914, 11.286], [11.606, 1.326, 7.089], [13.525, 4.747, 5.315], [4.572, 5.007, 13.396], [13.451, 8.405, 5.442], [8.706, 6.657, 11.163], [10.259, 0.764, 12.928], [6.09, 10.334, 7.449], [8.813, 6.294, 1.544], [13.259, 10.692, 12.446], [13.305, 7.385, 8.462], [13.03, 5.669, 11.783], [13.05, 1.646, 10.216], [2.044, 9.967, 2.311], [11.419, 13.414, 3.189], [2.158, 7.797, 12.758], [8.44, 9.962, 8.132], [9.138, 1.504, 5.602], [2.567, 1.776, 12.242], [0.303, 0.474, 0.618], [3.412, 0.85, 3.827], [4.366, 2.426, 0.256], [5.176, 11.055, 5.299], [6.746, 5.838, 5.208], [7.786, 0.349, 13.128], [6.969, 5.783, 12.977], [1.141, 7.613, 3.549], [8.397, 9.392, 4.252]], "Se": [[6.985, 13.411, 9.246], [9.747, 3.485, 4.295], [1.37, 9.472, 11.248], [5.957, 3.831, 4.26], [5.051, 8.224, 7.786], [10.881, 0.394, 10.593], [4.951, 9.148, 3.861], [10.625, 9.989, 3.247], [7.645, 7.865, 0.218], [1.049, 8.746, 7.36], [4.39, 6.326, 1.575], [8.937, 10.857, 11.832], [11.562, 8.573, 9.553], [3.611, 13.152, 1.846], [11.736, 13.276, 0.511], [2.303, 2.872, 10.048], [0.797, 0.048, 12.049], [7.375, 0.898, 1.587], [12.18, 6.481, 6.408], [8.674, 6.8, 3.935], [5.805, 8.688, 10.959], [1.807, 4.695, 6.452], [9.664, 12.011, 8.179], [0.585, 5.837, 9.828], [5.189, 4.861, 8.664], [0.341, 1.29, 6.685], [3.385, 6.153, 11.625], [11.431, 9.04, 13.18], [3.503, 9.149, 0.386], [0.122, 10.773, 0.979], [4.22, 1.406, 6.933], [12.929, 1.745, 3.219], [8.006, 2.493, 7.659], [13.27, 11.793, 8.258], [4.211, 13.798, 11.717], [2.825, 2.894, 2.278], [11.044, 5.892, 1.006], [9.571, 8.63, 6.478], [6.62, 12.722, 4.417], [6.695, 10.96, 0.999], [11.845, 3.392, 8.521], [0.401, 6.517, 13.781], [2.967, 11.875, 5.762], [0.319, 2.97, 0.156], [7.177, 2.342, 11.89], [9.121, 5.78, 8.819], [10.484, 3.111, 13.134], [7.766, 4.297, 0.901], [13.501, 12.164, 4.029], [0.038, 5.507, 3.094]]}}, "structure_relaxed_by_dft": {"cubic_cell_side_angstrom": 13.807, "positions_angstrom": {"Ge": [[12.644, 3.235, 12.184], [4.351, 2.611, 8.907], [0.911, 13.795, 8.745], [6.808, 11.918, 12.391], [2.874, 6.328, 4.925], [11.592, 12.371, 6.457], [11.156, 7.274, 11.591], [2.767, 11.167, 12.743], [8.075, 9.047, 10.437], [11.366, 3.086, 5.088], [7.296, 4.743, 7.495], [9.539, 3.223, 9.607], [5.668, 1.207, 10.366], [11.575, 9.997, 5.489], [0.741, 0.496, 4.387], [11.371, 11.718, 10.108], [3.958, 4.757, 3.324], [5.076, 11.903, 8.921], [5.832, 12.879, 2.032], [3.219, 13.096, 7.667], [4.992, 7.47, 5.412], [12.5, 7.943, 1.473], [4.845, 10.882, 11.184], [11.517, 1.293, 7.122], [0.018, 4.466, 5.638], [4.595, 5.082, 13.406], [13.546, 8.4, 5.472], [8.73, 6.716, 11.141], [10.207, 0.791, 12.867], [6.169, 10.366, 7.347], [8.893, 6.23, 1.62], [13.166, 10.743, 12.478], [13.332, 7.406, 8.474], [13.02, 5.664, 11.783], [13.033, 1.772, 10.166], [1.98, 9.893, 2.356], [11.337, 13.542, 3.394], [2.107, 7.824, 12.752], [8.475, 9.957, 8.08], [9.189, 1.075, 5.472], [2.509, 1.782, 12.217], [0.183, 0.486, 0.677], [3.323, 0.762, 3.85], [4.32, 2.45, 0.247], [5.293, 11.045, 5.166], [6.808, 5.749, 5.198], [7.737, 0.406, 13.02], [7.001, 5.925, 12.958], [1.157, 7.543, 3.555], [8.527, 9.122, 4.35]], "Se": [[6.949, 13.399, 9.254], [9.336, 2.668, 3.74], [1.31, 9.506, 11.25], [5.964, 3.769, 4.214], [5.173, 8.225, 7.655], [10.882, 0.448, 10.528], [5.163, 9.145, 3.707], [10.651, 9.872, 3.262], [7.775, 7.896, 0.382], [1.111, 8.795, 7.437], [4.384, 6.352, 1.619], [8.893, 10.841, 11.801], [11.614, 8.609, 9.611], [3.479, 13.099, 1.808], [11.573, 13.301, 0.556], [2.266, 2.951, 10.029], [0.745, 0.05, 12.103], [7.159, 0.954, 1.459], [12.36, 6.463, 6.443], [8.906, 6.5, 4.066], [5.791, 8.675, 10.977], [2.196, 4.959, 6.692], [9.644, 12.03, 8.178], [0.631, 5.873, 9.858], [5.231, 4.843, 8.724], [0.285, 1.343, 6.706], [3.374, 6.198, 11.625], [11.416, 9.013, 13.248], [3.468, 9.135, 0.401], [0.13, 10.851, 1.019], [4.211, 1.415, 6.871], [12.74, 1.824, 3.344], [8.06, 2.472, 7.517], [13.243, 11.792, 8.279], [4.103, 13.794, 11.607], [2.83, 2.91, 2.294], [11.133, 5.84, 1.102], [9.72, 8.539, 6.583], [6.686, 12.743, 4.269], [6.514, 10.993, 0.834], [11.796, 3.456, 8.569], [0.424, 6.481, 13.794], [3.07, 11.834, 5.559], [0.208, 2.987, 0.253], [7.086, 2.411, 11.813], [9.111, 5.755, 8.86], [10.398, 3.143, 13.031], [7.742, 4.343, 0.855], [13.444, 12.194, 4.086], [0.072, 5.402, 3.36]]}}, "run_times": ["melt and quench on a learned NEP in LAMMPS, and an anneal on PET-MAD-S 1.6, 6 runs (100 atoms): 1,397 to 1,467 s each on 4 vCPUs (AMD EPYC).", "r²SCAN+rVV10 relaxation in VASP, 6 runs (100 atoms): 383 to 1,181 s each on 16 vCPUs (AMD EPYC, Intel Xeon).", "r²SCAN response to a field in VASP, 4 runs (100 atoms): 1,326 to 2,323 s each on 16 vCPUs (AMD EPYC, Intel Xeon).", "r²SCAN+rVV10 force constants in VASP, 4 runs (100 atoms): 348 to 622 s each on 16 vCPUs (AMD EPYC, Intel Xeon).", "r²SCAN+rVV10 elastic constants in VASP, 6 runs (100 atoms): 581 to 1,309 s each on 16 vCPUs (Intel Xeon).", "HSE06 levels in VASP, 4 runs (100 atoms): 147 to 205 s each on 16 vCPUs (AMD EPYC, Intel Xeon).", "r²SCAN optical spectrum in VASP, 4 runs (100 atoms): 354 to 462 s each on 16 vCPUs (AMD EPYC, Intel Xeon)."]}